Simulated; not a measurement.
{"formula": "Cd3ZnSe4", "space_group": "P-43m", "property": "point defect", "of": {"defect": "N on Se's site"}, "method": {"name": "r²SCAN+rVV10 supercell at one k-point, searched from several starting structures in PBEsol, corrected for its size, and set against HSE06's band edges", "program": "VASP 6.6.1, with our DFT code for the band edges and the permittivity, and pydefect 0.10.1 for the correction", "known_error": "Twenty-four acceptors' levels were 0.26 eV from measured ones on average, and mostly too deep, and localised holes were up to 0.8 eV too deep; formation energies were 0.5 eV off for Schottky and Frenkel pairs, nearly all in halides, and a like calculation of neutral oxygen vacancies was 0.8 eV off."}, "notes": ["Charges from +3 to −1 were calculated, in a supercell of 48 atoms whose images lie 10.4 Å apart. There, at one mean-value k-point, away from Γ, VASP relaxed 16 defect structures with PBEsol, and then, with r²SCAN+rVV10, the best at each charge that the defect held. A relaxation stops, often at its first step in the second functional, once it is predicted to gain under 4 meV more in the first or 8 meV in the second, and that gain is counted. One that runs out of steps may have up to 50 meV left. The size correction (after Kumagai and Oba) uses a static permittivity of 9.8.", "N₂ is taken as no richer than at 1000 K and 1 bar, and all else is at 0 K.", "Only the nearest neighbours are listed, so longer bonds may be left out.", "The remaining notes are on the crystal's structure and ground state.", "The gap in r²SCAN+rVV10 is typically 20 to 30% too narrow, by our tests."], "caution": "Some of these results are doubtful; see the notes after them.", "values": {"host_band_gap_eV": 1.7, "stable_charges": [0, -1], "further_charges_may_be_stable": true, "transition_levels": [{"charges": "0/-1", "above_valence_band_eV": 0.21, "below_conduction_band_eV": 1.49}], "formation_energy_with_fermi_level_at_valence_band_top_eV": {"+3": 4.15, "+2": 3.78, "+1": 3.67, "0": 3.32, "-1": 3.53}, "formation_energy_with_fermi_level_in_mid_gap_eV": 2.68, "growth_for_these_energies": {"favours_the_defect": "most", "chemical_potentials_from_elements_at_0_K_eV": {"N": -1.03, "Se": -1.45}, "in_equilibrium_with": ["the phases into which the crystal would decompose, in its place", "elemental Cd", "N₂ gas at 1000 K and 1 bar", "solid ZnSe from the Materials Project"]}, "unpaired_electrons": {"0": 1, "-1": 0}}, "structure": {"cell": {"a": 5.984}, "sites": [["Cd", "3c", 0, 0.5, 0.5], ["Zn", "1a", 0, 0, 0], ["Se", "4e", 0.2376, 0.2376, 0.2376]], "relaxed_in": "r²SCAN+rVV10", "starting_structure": "a calculated one from the Materials Project"}, "ground_state": {"method": "r²SCAN+rVV10", "program": "our DFT code", "energy_above_hull_meV_per_atom": 9, "magnetic_order": "none"}, "notes_on_the_results": {"notes": ["Aligned by the mean electrostatic potential, HSE06's valence-band top lies 0.28 eV below r²SCAN+rVV10's, and its conduction-band bottom 0.25 eV above r²SCAN+rVV10's, whose gap is 1.17 eV with the supercell's settings. Unless it is said below, a deep level stays put while those edges move, so its depth changes by that edge's shift.", "At the level (0/−1) the hole is localised on a single N (one with 3 Cd and 1 Zn neighbours). Its energy is taken from the orbital that it empties, in the distorted cell with that orbital filled, since r²SCAN would spread it out, and moves with the valence-band top from r²SCAN to HSE06. In our tests holes that spread this far over their neighbours came out 0.2 to 0.3 eV too deep in a cell of the usual size. So this acceptor may really be shallow. It isn't known whether the defect can turn positive, since no starting structure put a second hole into the first one's distortion.", "At a charge of −1, it has 1 Zn at 1.94 Å and 3 Cd at 2.18 Å, where Se had 1 Zn at 2.46 Å and 3 Cd at 2.64 Å. At a charge of 0 the defect has the localised hole. 33% of its orbital is on one N, with 14% in all on two Se and 6% on one Cd nearby. The N's bond to Zn, of 1.94 Å, lengthens by 0.01 Å, and its 3 bonds to Cd, of 2.18 Å, lengthen by between 0.02 and 0.08 Å.", "At a charge of +1 it or the atoms near it can rearrange, but the best such structure that was found misses being stable by 0.35 eV where it comes nearest: it has 1 Zn at 1.98 Å, 1 Se at 1.99 Å and 2 Cd at 2.26 Å, where Se had 1 Zn at 2.46 Å and 3 Cd at 2.64 Å (of which 1 Cd is now 4.39 Å away), and lies 1.2 Å off the site, and one Se atom has moved 1.0 Å towards the defect's site.", "These energies put the crystal 9 meV per atom above its competing phases of other formulas, which is within the functional's error, so it is taken as level with them, which narrows the chemical potentials' range or fixes them.", "The following capture's numbers are only for information, and aren't settled, since the carrier is loosely trapped, and in GaN such a one's emission came out 0.8 eV too low. At a charge of 0 the defect can capture an electron from the conduction-band bottom, which frees 1.49 eV. The atoms then move, by 3.0 amu^½ Å in mass-weighted distance, and give 0.21 eV to phonons, so the emission peaks at 1.28 eV. Of that relaxation, 0.09 eV is the correction for the cell's size, mostly for the ions' polarisation beyond it. The motion and its forces are only those within the cell. By the forces that set off that motion, the phonons' mean energy is 27 meV, and so the Huang–Rhys factor is 7.5. That makes the band 0.18 eV wide at half its height in the cold, and 0.25 eV at 300 K. The two states' parabolas cross 2.0 eV up, which is the classical barrier to capture without light. Any error in HSE06's gap passes into these energies."]}, "run_times": {"this_property": ["Our DFT code, r²SCAN single point, 2 runs (8 atoms): 8 s (54 k-points) and 8 s (256 k-points) on 4 vCPUs (AMD EPYC).", "Our DFT code, r²SCAN single point with band energies, 3 runs (8 atoms): from 5 s (5×5×5 k-mesh, bands at 4 k-points) to 9 s (54 k-points, bands at 19 k-points) on 4 vCPUs (AMD EPYC), summing to 21 s.", "Our DFT code, HSE06 single point (8 atoms, 5×5×5 k-mesh): 32 s on 16 vCPUs (AMD EPYC).", "Our DFT code, r²SCAN DFPT Γ-point phonons, permittivity and Born charges with their ground state (8 atoms, 108 k-points, 500-point k-mesh for the density and further k-points of its own for the field's response): 44 s on 16 vCPUs (AMD EPYC).", "pydefect, finite-size charge corrections, 23 runs: 2 to 4 s each on 4 vCPUs (AMD EPYC), summing to 62 s.", "Its runs, timed or not, include those on the perfect crystal, and any on an element, but not those behind its hull of competing phases."]}}